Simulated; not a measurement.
{"formula": "Pd12Au3In", "space_group": "P4/mmm", "property": "relaxed structure and formation energy", "method": {"name": "r²SCAN", "program": "dft", "known_error": "On alloys and other crystals with few anions or none in our tests, it missed measured formation enthalpies by 0.05 eV per atom and volumes by 1.5% on average. Its competing phases and elements may have used any of our builds. Put on one zero, their energies agreed within 0.13 meV per atom in nine of ten, but about one magnetic run in fifty ended in another state."}, "notes": ["A learned potential took the relaxation's first steps, and DFT finished it. No distortion of lower symmetry was looked for, except any that an order of spins or orbitals brings, so the crystal may be unstable against one.", "The values with spin–orbit coupling rest on a further run, with no atom moved and the spins started along c. All the others leave it out.", "The hull is built from a list of measured and predicted phases of these elements, in the same method. Most of those were relaxed by a learned potential and then loosely by DFT, which in a few left the potential's cell as it was.", "In our tests the cohesive energies of 22 transition metals missed by 0.4 eV per atom on average, and a compound carries its elements' errors in proportion.", "The states at the Fermi level are averaged over about 0.1 eV.", "A label such as Pd1 counts that element's sites, in the structure's order.", "The formation energy is relative to fcc Pd (ferromagnetic in r²SCAN, unlike the real metal; the moments lower that metal by about 10 meV per Pd atom), fcc Au and tetragonal In.", "Our list of phases has no other structure of this formula, so none was compared."], "caution": "Some of these results are doubtful; see the notes after them.", "values": {"formation_energy_eV_per_atom": -0.169, "energy_above_hull_meV_per_atom": 7, "cohesive_energy_eV_per_atom": 4.04, "band_gap_eV": 0.0, "states_at_fermi_level_per_eV_per_atom": 1.0, "unenhanced_sommerfeld_coefficient_mJ_per_K2_per_mol_of_atoms": 2.36, "density_g_per_cm3": 13.16, "volume_Å3_per_atom": 15.64, "magnetic_order": "ferromagnetic", "kind_of_order_is_decided_in_this_method": false, "net_moment_μB_per_formula_unit": 0.35, "formation_energy_with_spin_orbit_eV_per_atom": -0.174, "band_gap_with_spin_orbit_eV": 0.0, "dimensions_of_bonding": 3, "is_polar": false, "nearest_neighbours_Å": {"Pd–Au": 2.8, "Pd–Pd": 2.8, "Pd–In": 2.81}, "neighbours": {"Pd1, Pd3 and Pd4": "8 Pd at 2.80 to 2.81 Å and 4 Au at 2.80 to 2.81 Å [cuboctahedron]", "Pd2": "8 Pd at 2.81 Å and 4 In at 2.81 Å [cuboctahedron]", "Pd5": "8 Pd at 2.81 Å, 2 In at 2.81 Å and 2 Au at 2.81 Å [cuboctahedron]", "Au1 and Au2": "12 Pd at 2.80 to 2.81 Å [cuboctahedron]", "In": "12 Pd at 2.81 Å [cuboctahedron]"}, "shortest_distances_of_other_pairs_Å": {"Au–Au": 3.94, "Au–In": 3.95, "In–In": 3.98}, "lowest_mixture_of_other_formulas": [{"formula": "Pd8Au2In", "space_group": "C2/m", "share_of_atoms": 0.688, "formation_energy_eV_per_atom": -0.236, "structure_is_by_analogy": true}, {"formula": "Pd3Au", "space_group": "Pm-3m", "share_of_atoms": 0.25, "formation_energy_eV_per_atom": -0.055, "structure_is_from": "the Materials Project"}, {"formula": "Pd", "share_of_atoms": 0.062}], "energy_above_that_mixture_meV_per_atom": 7}, "structure": {"cell": {"a": 3.981, "c": 15.788}, "sites": [["Pd", "1a", 0, 0, 0], ["Pd", "1b", 0, 0, 0.5], ["Pd", "2g", 0, 0, 0.2489], ["Pd", "4i", 0, 0.5, 0.1245], ["Pd", "4i", 0, 0.5, 0.3748], ["Au", "1c", 0.5, 0.5, 0], ["Au", "2h", 0.5, 0.5, 0.2496], ["In", "1d", 0.5, 0.5, 0.5]], "relaxed_in": "r²SCAN", "before_relaxation": {"source": "a calculated one from the Alexandria database", "space_group": "P4/mmm", "cell": {"a": 4.018, "c": 15.985}, "sites": [["Pd", "1a", 0, 0, 0], ["Pd", "1b", 0, 0, 0.5], ["Pd", "2g", 0, 0, 0.249], ["Pd", "4i", 0, 0.5, 0.1247], ["Pd", "4i", 0, 0.5, 0.3747], ["Au", "1c", 0.5, 0.5, 0], ["Au", "2h", 0.5, 0.5, 0.2497], ["In", "1d", 0.5, 0.5, 0.5]]}}, "notes_on_the_results": {"notes": ["Its moments are too faint for the states to be ranked, so the kind of order isn't decided.", "The relaxed crystal is itself among the listed phases, one from Alexandria.", "DFT often gives a metal weak moments that the real one lacks, so this one's may not be real.", "Its states at the Fermi level have no value with spin–orbit coupling, since the ground state and the further runs with it and without it don't all have the same net moment, which may or may not be the coupling's doing.", "Spin–orbit coupling takes its largest spin moment from 0.18 to 0.07 μB."]}, "run_times": {"relaxation_and_ground_state": ["The learned potential PET-MAD, first guess at the structure, which DFT may not use (16 atoms): 11 s on 4 vCPUs (Intel Xeon).", "r²SCAN single point, 2 runs (16 atoms): 25 s (32 k-points, spin-polarised) and 34 s (243 k-points, light settings) on 4 vCPUs (Intel Xeon).", "r²SCAN single point, 14 runs (spin-polarised): from 9 s (16 atoms, 243 k-points, light settings) to 3.9 min (32 atoms, 128 k-points, light settings) on 16 vCPUs, summing to 18 min.", "r²SCAN relaxation, 2 runs (16 atoms, 196 k-points, spin-polarised, 4 steps): 37 to 57 s each on 16 vCPUs (Intel Xeon).", "r²SCAN single point with band energies (16 atoms, 864 k-points, bands at 111 k-points, spin-polarised): 97 s on 16 vCPUs (Intel Xeon).", "r²SCAN single point with density of states (16 atoms, 98 k-points, 784-point k-mesh for the density of states, spin-polarised): 43 s on 16 vCPUs (Intel Xeon).", "r²SCAN+SOC single point with density of states (16 atoms, 98 k-points, 784-point k-mesh for the density of states): 2.5 min on 16 vCPUs (Intel Xeon).", "Together these used 6.6 vCPU-hours."]}}